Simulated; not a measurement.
{"formula": "Rb2GaCrF6", "space_group": "Fm-3m", "property": "effective masses", "method": {"name": "r²SCAN+U without spin–orbit coupling or phonons, as the bare bands' conductivity masses, averaged over each edge's carriers at 300 K", "program": "The DFT code and BoltzTraP2 26.3.1"}, "notes": ["The distance to the next band is the least at one k-point, among the states within 0.1 eV of the edge.", "The masses are averaged over magnetic domains.", "The moments are held in their order, which a real crystal may have lost at 300 K. Another order, even of nearly the same energy, can halve or double a heavy mass.", "These masses can depend strongly on the U, and with the same U two codes differed by a quarter in one of our tests. Real carriers in such a crystal may hop as small polarons, which are left out.", "The remaining notes are on the crystal's structure and ground state.", "In our tests on five chlorides and bromides, the gap in r²SCAN with a U was up to 1.5 eV too narrow. We have tested no fluoride, whose gap may be several eV too narrow.", "r²SCAN+U can choose the wrong magnetic order, or give one to a crystal that really has none."], "caution": "Some of these results are doubtful; see the notes after them.", "structure": {"cell": {"a": 8.74}, "sites": [["Rb", "8c", 0.25, 0.25, 0.25], ["Ga", "4a", 0, 0, 0], ["Cr", "4b", 0.5, 0.5, 0.5], ["F", "24e", 0.2803, 0, 0]], "relaxed_in": "r²SCAN+U (U = 1 eV on Cr)", "starting_structure": "a calculated one from the Alexandria database"}, "values": {"electron_mass_mₑ": 11, "electron_density_of_states_mass_mₑ": 20, "effective_density_of_conduction_states_at_300_K_per_cm3": 2.2e+21, "distance_to_the_next_conduction_band_of_its_spin_eV": 0.0, "hole_mass_mₑ": 1.1, "hole_density_of_states_mass_mₑ": 2.6, "effective_density_of_valence_states_at_300_K_per_cm3": 1e+20, "distance_to_the_next_valence_band_of_its_spin_eV": 0.4}, "ground_state": {"method": "r²SCAN+U", "program": "dft", "energy_above_hull_meV_per_atom": 92, "magnetic_order": "antiferromagnetic"}, "notes_on_the_results": {"notes": ["Two bands of one spin meet at the conduction bottom, to within 5 meV.", "The magnetic cell is twice as large as the crystal's primitive cell. That folds the bands, so the next band can be the same one, brought from another wavevector."], "on_the_method": {"known_error": "We have no test on magnets or on bands as narrow as its electrons', whose masses depend strongly on the functional and the U, and whose real carriers often hop as small polarons."}}, "run_times": {"this_property": ["r²SCAN+U single point with band energies, 5 runs (20 atoms, 108 k-points, spin-polarised): from 16 s (bands at 28 k-points) to 99 s (bands at 320 k-points) on 16 vCPUs, summing to 4.0 min.", "BoltzTraP2, band interpolation and Boltzmann transport (20 atoms, 8 bands, 398 irreducible k-points): 4 s on 4 vCPUs (AMD EPYC).", "Together these used 64 vCPU-minutes."]}}